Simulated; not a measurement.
{"material": "amorphous Ta₁₀Te₉₀ oxide", "family": "optical oxide films and glasses", "design": {"base": "Te", "second": "Ta", "second_percent": 10, "third": null, "third_percent": 0, "fourth": null, "fourth_percent": 0}, "nominal_atomic_percent": {"O": 67.21, "Ta": 3.28, "Te": 29.51}, "method": "The learned potential PET-MAD-S 1.6 cooled 6 melts of about 100 atoms (starting temperature 2800 to 3100 K) at 62 to 68 K/ps, with its pressure corrected to DFT's, to 45% of their starting temperature, and then to 300 K in a few ps. r²SCAN+rVV10 then relaxed each glass's atoms and volume at 0 K. Springs kept the hot anions from pairing. So fast a quench leaves more disorder than a real glass has, and the composition may really crystallise or unmix. VASP then calculated the cells in r²SCAN+rVV10 at one k-point, without spin. A cell counts as relaxed if no force is over 0.15 eV/Å. A learned potential proposes how the ions follow a strain or a field, and directions in which it slides are pinned. That can leave one cell's modulus a fifth too high. The moduli are Voigt's averages, an upper bound. Neighbours are counted within 1.32 times the cation's usual distance to its three nearest anions, and their means are over the cations. The mean bond length averages each kind of bond's median. The formation energy is from the elements' crystals and molecules, whose runs had their own cutoff and k-meshes, with no correction. The electrons' responses are plain r²SCAN's. The spectrum is of independent electrons on a finer mesh, with the empty bands raised by HSE06's shift. Tauc's line is fitted where α is 30,000 to 200,000 per cm, and no gap is given where it ends well below the cells' lowest transitions. The index is at 633 nm, from ε∞ in a finite field, with that spectrum's dispersion.", "check_against_measurements": {"summary": "Against measurements on dense films and bulk glasses of oxides and oxynitrides, this method's mean error, and its root-mean-square error in a change, were: density 1% low and 5% (45 cases); Young's modulus 18% low and 21% (29 cases); index 1% high and 3% (34 cases); dielectric constant κ 3% low and 37% (76 cases); Tauc gap 13% low and 23% (31 cases, and 1 with no value). Over amorphous materials of all sorts, they were 1% high and 2% for 50 bond lengths, and 1% high and 13% for 53 coordination numbers. No formation energy or thermal conductivity was compared.", "properties": {"density": {"bar": "met", "least_change_taken_as_resolved": "12%"}, "Young's modulus": {"bar": "missed, with an error in a change of 21% (23% among films), against a bar of 11% and 64% for predicting no change", "least_change_taken_as_resolved": "26%"}, "refractive index": {"bar": "missed, with an error in a change of 4.1% among films, against a bar of 3.5% and 19% for predicting no change", "least_change_taken_as_resolved": "7%"}, "dielectric constant κ": {"bar": "missed, with an error in a change of 37% (45% among films), against a bar of 15% and 90% for predicting no change", "least_change_taken_as_resolved": "57%"}, "Tauc gap": {"bar": "missed, with an error in a change of 23%, against a bar of 9% and 39% for predicting no change", "least_change_taken_as_resolved": "26%"}, "mean bond length": {"bar": "missed, with an error in a change of 2.7% among films, against a bar of 2% and 22% for predicting no change", "least_change_taken_as_resolved": "4%"}, "mean coordination number": {"bar": "missed, with an error in a change of 13% (15% among films), against a bar of 10% and 69% for predicting no change", "least_change_taken_as_resolved": "17%"}}}, "density_g_per_cm3": {"mean": 5.871, "standard_error": 0.038, "cells": 5}, "youngs_modulus_gpa": {"mean": 49.738, "standard_error": 0.581, "cells": 5}, "refractive_index": {"mean": 2.221, "standard_error": 0.01, "cells": 3}, "static_dielectric_constant": {"mean": 25.989, "standard_error": 1.974, "cells": 3}, "tauc_gap_ev": {"mean": 3.669, "standard_error": 0.099, "cells": 3}, "mean_coordination": {"mean": 4.301, "standard_error": 0.045, "cells": 5}, "mean_bond_length_angstrom": {"mean": 1.971, "standard_error": 0.004, "cells": 5}, "formation_energy_ev_per_atom": {"mean": -1.311, "standard_error": 0.031, "cells": 5}, "reuss_lower_bound_on_youngs_modulus_gpa": 45.24, "neighbours": {"O": {"Ta": {"number": 0.302, "median_distance_angstrom": 2.005}, "Te": {"number": 1.796, "median_distance_angstrom": 1.966}}, "Ta": {"O": {"number": 6.312, "median_distance_angstrom": 2.005}}, "Te": {"O": {"number": 4.082, "median_distance_angstrom": 1.966}}}, "spectrum": {"note": "Near and below the gap it includes the defect states that so fast a quench leaves.", "photon_energy_ev": [2.7, 3.2, 3.7, 4.2, 4.7, 5.2, 5.7, 6.2, 6.7], "epsilon_2": [0.0, 0.0, 0.06, 0.725, 2.45, 4.104, 5.261, 6.055, 6.255]}, "notes_on_the_results": {"remarks": ["Cell 1 gave no relaxation. The relaxation stalled.", "HSE06's highest filled and lowest empty levels at Γ, which may be a defect's, lie 3.70, 3.71, 3.73 eV apart in the cells. It puts the six levels on each side of the gap 0.87 eV further apart, on average, than r²SCAN does.", "Tauc's line is fitted to the cells' mean r²SCAN spectrum of independent electrons, raised by that much, where α is 30,000 to 200,000 cm⁻¹. α first reaches 10,000 cm⁻¹ at 3.80 eV and 100,000 cm⁻¹ at 4.40 eV.", "The cells' own indices are 2.240, 2.218, 2.206, and those cells' mean density is 5.929 g/cm³."]}, "run_times": ["melt and quench on the learned potential PET-MAD-S 1.6 (with VASP's single points, to correct its pressure), 6 runs (97 to 101 atoms): 5,654 to 10,094 s each on 4 vCPUs (AMD EPYC).", "r²SCAN+rVV10 relaxation in VASP, 6 runs (97 to 101 atoms): 567 to 1,768 s each on 16 vCPUs (AMD EPYC).", "r²SCAN response to a field in VASP, 3 runs (97 to 101 atoms): 1,689 to 1,845 s each on 16 vCPUs (AMD EPYC, Intel Xeon).", "r²SCAN+rVV10 force constants in VASP, 3 runs (97 to 101 atoms): 806 to 1,079 s each on 16 vCPUs (AMD EPYC).", "r²SCAN+rVV10 elastic constants in VASP, 5 runs (97 to 101 atoms): 769 to 1,784 s each on 16 vCPUs (AMD EPYC).", "HSE06 levels in VASP, 3 runs (97 to 101 atoms): 194 to 310 s each on 16 vCPUs (AMD EPYC).", "r²SCAN optical spectrum in VASP, 3 runs (97 to 101 atoms): 593 to 973 s each on 16 vCPUs (AMD EPYC)."]}